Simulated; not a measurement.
{"material": "amorphous Zr₄₉Si₃₅Hf₁₆ oxide", "nominal_atomic_percent": {"Hf": 5.33, "O": 66.67, "Si": 11.67, "Zr": 16.33}, "how_its_cells_were_made": "The learned potential PET-MAD-S 1.6 cooled 6 melts of about 100 atoms (starting temperature 3900 to 4300 K) at 86 to 95 K/ps, with its pressure corrected to DFT's, to 45% of their starting temperature, and then to 300 K in a few ps. VASP, in r²SCAN+rVV10 without spin, then relaxed each glass's atoms and volume at 0 K. Springs kept the hot anions from pairing. So fast a quench leaves more disorder than a real glass has, and the composition may really crystallise or unmix.", "cell": "Number 2 of 6. One cell's values scatter about the glass's.", "atoms_in_the_cell": {"Hf": 6, "O": 66, "Si": 11, "Zr": 16}, "structure": {"method": "A learned potential's quench, last relaxed in r²SCAN+rVV10 by our DFT code.", "cubic_cell_side_angstrom": 10.716, "positions_angstrom": {"Hf": [[7.24, 7.76, 8.53], [9.47, 7.61, 6.2], [8.68, 2.5, 5.43], [5.58, 3.4, 6.87], [10.65, 0.63, 7.67], [8.75, 2.69, 9.41]], "O": [[1.7, 7.68, 0.53], [6.98, 2.9, 8.56], [2.83, 8.15, 3.11], [6.44, 7.81, 1.98], [7.69, 10.1, 1.93], [9.34, 0.75, 9.19], [5.36, 8.48, 8.3], [0.42, 3.05, 9.38], [10.55, 3.67, 5.43], [2.27, 4.4, 7.19], [9.11, 1.72, 3.62], [2.77, 7.03, 7.1], [0.96, 5.9, 8.68], [6.78, 10.3, 4.89], [8.83, 8.95, 4.66], [4.68, 1.99, 1.11], [9.34, 4.77, 8.69], [3.58, 5.75, 9.26], [0.56, 7.79, 4.73], [1.56, 0.5, 8.94], [10.55, 5.92, 6.37], [9.53, 2.5, 7.42], [3.99, 2.03, 6.15], [0.54, 6.47, 2.4], [8.9, 6.46, 4.38], [9.65, 3.78, 0.5], [4.64, 7.49, 5.01], [1.47, 10.26, 1.43], [7.51, 6.78, 6.39], [8.01, 9.13, 7.07], [6.22, 6.58, 10.02], [5.43, 4.32, 10.54], [2.19, 4.99, 4.3], [7.67, 4.29, 5.61], [4.88, 4.21, 2.6], [1.25, 2.15, 4.0], [6.42, 5.9, 3.88], [3.75, 2.14, 3.71], [6.68, 2.02, 5.88], [9.88, 4.3, 3.0], [6.15, 1.88, 3.24], [10.63, 9.27, 9.77], [7.46, 3.74, 1.84], [8.28, 6.07, 1.69], [2.45, 9.62, 5.78], [9.64, 0.95, 1.19], [4.41, 6.5, 2.11], [1.43, 4.86, 0.48], [1.22, 2.38, 1.19], [5.7, 5.19, 7.87], [4.22, 9.08, 0.19], [7.58, 9.04, 9.9], [4.65, 10.18, 3.38], [0.04, 9.44, 6.65], [9.07, 0.55, 6.05], [10.17, 6.46, 10.67], [4.53, 4.36, 5.43], [7.44, 1.7, 0.06], [4.95, 0.32, 9.32], [0.63, 10.15, 3.94], [4.31, 2.63, 8.46], [9.77, 8.68, 1.66], [4.63, 10.47, 6.65], [1.44, 1.84, 6.81], [9.31, 7.32, 8.32], [3.14, 9.41, 8.62]], "Si": [[10.1, 6.15, 9.1], [8.86, 4.53, 1.8], [4.6, 9.46, 9.39], [4.81, 2.61, 2.59], [5.2, 5.45, 9.37], [0.97, 9.3, 5.3], [2.5, 5.79, 8.04], [8.09, 10.01, 5.7], [0.84, 6.33, 0.8], [0.61, 3.47, 0.22], [7.51, 5.8, 5.07]], "Zr": [[3.31, 0.94, 7.77], [5.56, 2.23, 10.06], [1.05, 8.53, 2.58], [8.22, 8.14, 2.74], [0.46, 1.14, 2.58], [0.19, 5.45, 4.31], [3.98, 8.51, 6.51], [0.23, 4.04, 7.4], [1.73, 9.59, 10.24], [2.48, 3.06, 5.17], [4.56, 8.64, 2.2], [4.17, 5.79, 4.05], [7.78, 1.38, 2.12], [5.15, 0.75, 4.84], [9.06, 10.03, 0.09], [6.16, 5.61, 1.58]]}}, "density": {"method": "The volume that VASP's r²SCAN+rVV10 gave after the learned potential's quench.", "known_error": "It was 4% from the measured density (root mean square) in 45 oxide glasses and dense films.", "g_per_cm3": 5.26}, "thermal_conductivity": {"method": "Calculated by the harmonic theory of Allen and Feldman, in r²SCAN+rVV10 without spin, by our plane-wave PAW DFT code. That relaxed the cell's atoms again at its volume, to 0.003 eV/Å, and found its force constants by perturbation theory, at 500 eV and Γ. They were interpolated to 4×4×4 wavevectors, with the long-ranged forces of the Born charges. A mode's diffusivity sums its couplings to the others by the heat flux, and we gave that sum's delta function a Gaussian's standard deviation of 1.3 meV, which is four spacings of the lower half of the modes. The modes have Bose–Einstein statistics, and the structure is frozen at every temperature. Anharmonicity, the long free paths of sound waves, any electrons' heat and a film's interfaces are left out.", "known_error": "It usually reads low, and it failed its check on films. For about 55 bulk oxide glasses at room temperature, it gave a median 0.8 of the measured value, and 0.65 to 1.1 for eight in ten. About a quarter of those were measured as diffusivities, which we multiplied by our own heat capacities. For 19 oxide and nitride films the median was 0.8 too, but that range was 0.5 to 1.6, and it predicted the changes between one laboratory's films no better than assuming none. In–Zn and In–Ga–Zn oxides read 0.45 to 0.75, and no oxide of Hf or Zr could be checked. Other temperatures are nearly unchecked, and the cold values can be much lower still, as Si₃N₄'s was at 100 K.", "at_300_k_w_per_m_k": 0.832, "along_x_y_and_z_at_300_k_w_per_m_k": [0.801, 0.846, 0.848], "by_temperature_w_per_m_k": {"100 K": 0.408, "150 K": 0.57, "200 K": 0.687, "250 K": 0.771, "300 K": 0.832, "400 K": 0.911, "500 K": 0.957, "600 K": 0.986}}, "dielectric_response": {"method": "Perturbation theory in r²SCAN+rVV10 by our DFT code, on a shifted 2×2×2 mesh, with the ions' part from the harmonic modes at Γ. One soft mode can dominate that part in a cell.", "known_error": "These weren't themselves checked against measurements. In 356 oxide cells both constants were a median 2% above those of a method in VASP, whose static constant erred by about 25% against measured oxides. That one was 1.6 to 1.8 times too high for five of nine films with much La or Zr, and only 0.4 to 0.6 of the four highest measured constants, those of Nb₂O₅, SrTa₂O₆, LaLuO₃ and a bismuth borate.", "electronic_dielectric_constant": 3.85, "static_dielectric_constant": 16.7, "mean_born_charges_e": {"Hf": 4.94, "O": -2.25, "Si": 3.48, "Zr": 5.04}}, "run_times": ["r²SCAN+rVV10 relaxation, perturbation theory with a field and Allen–Feldman sums in our DFT code (99 atoms): 556 s on 16 vCPUs (AMD EPYC)."]}